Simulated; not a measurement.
{"material": "amorphous SiO₂/largely crystalline HfO₂ with an oxide layer of 75% Zr and 25% Nb", "family": "dipole layers between amorphous silica and largely crystalline hafnia", "design": {"dopant": "Nb", "codopant": "Zr", "share": 75}, "added_cations_1e14_per_cm2": {"Nb": 1.81, "Zr": 5.44}, "method": "Learned potentials made this structure. NEP89 quenched the two films, and PET-MAD relaxed them, and then, with every mass set to 25 u, melted the middle of the stack at 5000 K, held it at 3200 K for 4.5 ps, cooled it to 1400 K in 9 ps and then to 100 K, and relaxed it. r²SCAN at 500 eV (PAW, Γ point, dipole correction) then relaxed it for up to 12 steps, towards 0.12 eV/Å. Atoms tagged 0 stayed where the potentials put them, and those tagged 2 moved as one body. The undoped stacks' and crystalline oxides' values were calculated beforehand in the DFT code, with the same PAW files. A threshold shift is the vacuum step of a blank, which is the same stack with a layer of HfO₂, less this stack's.", "check_against_measurements": "This method missed its check: for six elements, differences between mean shifts were 0.32 V off, where 0.25 was allowed and predicting no change gives 0.44. That supports a large change's direction, and not its size. The other quantities are unchecked. No measured shift was compared for Nb. No measured shift was compared for Zr.", "limits": "There is no silicon channel, gate metal or fixed charge, and the layer was put at the interface by hand. The potentials have no explicit long-range electrostatics. PET-MAD's energies favour large dipoles more than r²SCAN's do, so it probably exaggerates differences between layers. The slab's free faces can set its gap. The melt's height is fixed by an assumed volume for each oxide, which the added thickness mostly repeats.", "note": "This is one small glass. Its step scatters from glass to glass by 0.6 to 1.2 V, depending on the layer, so only the mean of many is a prediction. A state's shares are as the DFT code divides it among the atoms, and another division would give other shares.", "zero_of_the_shifts": "The blank only adds HfO₂ to HfO₂, which should shift nothing, yet its vacuum step lies 0.26 ± 0.05 V from that of the stack with no layer, for an unknown cause. So the zero of these shifts is unsure by about that much, and those from the blank were mostly more negative than the measured ones. This layer's mean shift is negative from the blank and positive from the stack with no layer, so the calculation doesn't show which way it moves a threshold.", "threshold_shift_of_all_cells_V": {"mean": -0.087, "standard_error": 0.065, "cells": 128, "mean_from_the_stack_with_no_layer": 0.178}, "r2SCAN": {"vacuum_step_hafnia_less_silica_eV": -1.802, "slab_gap_eV": 3.687, "highest_filled_state_shares": {"Si": 0.0, "O": 0.95, "Hf": 0.05, "Zr": 0.0, "Nb": 0.0}, "lowest_empty_state_shares": {"Si": 0.01, "O": 0.33, "Hf": 0.03, "Zr": 0.09, "Nb": 0.54}, "threshold_shift_V": -0.503, "largest_force_left_eV_per_angstrom": 0.109, "dopants": {"Nb": {"effective_coordination_number": 5.1, "oxygen_bond_angstrom": 1.947, "share_of_its_oxygens_on_Si": 0.27, "share_of_its_oxygens_on_Hf": 0.45}, "Zr": {"effective_coordination_number": 5.09, "oxygen_bond_angstrom": 2.062, "share_of_its_oxygens_on_Si": 0.39, "share_of_its_oxygens_on_Hf": 0.5}}, "Si_O_Si_bridges": 40, "oxygens_on_one_Si": 16, "O_O_bonds": 0}, "structure_from_the_learned_potentials": {"cell_angstrom": [10.5, 10.5, 29.0], "elements": "Si O Si Si Si O O Si O O Si O O O O O Si O Si O O O O Si O Si Si O O O O Si O O O Si Si Si O O O Si Si Si Si O Si O O O O O O Si O O Si O O O O O O O O O Si O O Si O O Hf Hf O O O O Hf O Hf O O O O O O O Hf O O O O Hf Hf O O O Hf Hf O O Hf Hf O O O Hf O O O O O O O Hf Hf O Hf O O O O O O O O Hf O Hf O Hf Hf O O Hf O Hf O Hf O Hf Hf O Zr O Zr O O Zr O O Nb O O O O Zr O O O Zr O O Nb O O O Zr", "tags": "0001010000011000011101010110001101000011101101101010110000110100111010112122212111221112112122221221222122112211222122111122111212112112212211111111111111111111111111111", "positions_angstrom": [[4.517, 4.554, 6.002], [3.075, 4.313, 6.696], [4.161, 9.939, 6.019], [7.53, 9.619, 12.354], [8.043, 7.101, 6.085], [4.138, 0.529, 10.086], [4.951, 3.144, 5.346], [3.866, 0.668, 8.5], [1.1, 3.578, 8.362], [8.564, 9.489, 8.451], [5.426, 1.963, 6.363], [9.407, 0.627, 10.274], [1.621, 7.046, 14.726], [9.339, 2.092, 8.09], [1.422, 2.11, 6.255], [8.844, 5.83, 5.488], [1.598, 0.598, 6.836], [8.385, 8.966, 11.141], [3.45, 10.481, 11.458], [8.082, 4.615, 16.775], [9.036, 8.365, 6.147], [2.66, 7.241, 10.129], [6.899, 2.22, 6.928], [6.601, 5.27, 16.652], [2.257, 0.732, 8.314], [4.055, 6.359, 10.445], [9.303, 9.55, 9.934], [7.51, 6.721, 7.582], [4.508, 1.939, 7.717], [8.569, 0.456, 6.194], [0.999, 0.988, 14.219], [1.571, 1.81, 12.973], [5.689, 4.797, 7.109], [8.42, 3.194, 14.771], [2.621, 10.382, 5.8], [6.006, 6.187, 7.881], [9.541, 4.578, 6.204], [8.461, 1.982, 6.709], [2.126, 9.592, 11.225], [5.326, 6.238, 9.382], [0.175, 8.621, 9.933], [9.264, 9.726, 6.983], [1.466, 8.152, 10.85], [4.311, 4.244, 15.224], [1.624, 3.633, 6.809], [3.854, 2.69, 15.306], [9.669, 1.966, 11.146], [5.227, 0.574, 5.548], [4.684, 7.044, 11.773], [0.638, 4.596, 5.945], [9.74, 8.04, 14.23], [5.017, 7.252, 7.161], [8.305, 10.295, 13.655], [5.042, 8.183, 12.836], [9.304, 4.631, 7.838], [4.519, 5.859, 5.011], [5.155, 7.275, 5.534], [0.322, 10.137, 7.028], [3.866, 0.902, 18.58], [4.413, 9.584, 12.347], [6.736, 7.377, 5.15], [5.673, 5.31, 18.01], [4.384, 8.617, 5.113], [4.37, 9.854, 7.659], [6.732, 6.663, 15.922], [9.757, 3.354, 10.279], [0.376, 7.044, 13.691], [8.979, 3.137, 5.687], [1.545, 7.773, 18.191], [10.008, 3.449, 8.722], [0.897, 7.353, 12.172], [3.636, 4.842, 10.813], [3.835, 2.973, 22.468], [2.022, 6.71, 19.881], [9.078, 1.562, 21.983], [3.837, 1.6, 23.943], [2.088, 4.091, 22.166], [7.341, 1.04, 18.328], [0.336, 2.976, 22.464], [7.316, 2.58, 20.375], [5.647, 1.6, 19.72], [0.633, 1.648, 11.7], [5.583, 1.562, 21.983], [3.833, 6.86, 23.914], [3.694, 7.93, 16.997], [0.351, 8.004, 20.366], [5.322, 2.694, 17.83], [2.09, 9.347, 22.154], [5.802, 6.569, 19.81], [7.457, 9.163, 16.497], [7.335, 4.421, 23.987], [9.103, 10.221, 19.581], [3.832, 4.418, 23.989], [0.338, 8.23, 22.435], [5.583, 5.569, 23.552], [9.084, 4.088, 22.172], [0.159, 5.451, 19.744], [3.841, 9.656, 23.973], [9.088, 0.306, 23.56], [0.274, 9.356, 18.639], [5.583, 4.088, 22.177], [0.337, 4.421, 23.981], [7.338, 8.227, 22.439], [3.897, 4.216, 18.515], [0.334, 6.86, 23.907], [5.581, 6.816, 21.96], [2.2, 2.951, 18.216], [9.055, 6.717, 19.879], [5.592, 9.345, 22.158], [2.087, 6.82, 21.956], [5.822, 7.979, 18.307], [3.907, 2.761, 20.245], [7.332, 1.602, 23.944], [0.339, 9.658, 23.973], [0.337, 1.602, 23.934], [7.41, 9.371, 18.627], [3.839, 8.228, 22.436], [7.332, 6.861, 23.915], [9.064, 1.718, 19.75], [3.764, 7.99, 20.208], [9.211, 3.002, 18.217], [9.07, 8.022, 18.342], [9.079, 6.817, 21.957], [7.342, 9.657, 23.978], [5.105, 10.078, 16.878], [0.126, 5.544, 16.799], [2.126, 9.971, 19.491], [2.087, 5.569, 23.545], [7.487, 5.55, 19.847], [7.332, 2.974, 22.47], [0.39, 2.673, 20.284], [9.023, 9.503, 15.365], [9.085, 5.568, 23.547], [5.89, 4.217, 15.636], [7.358, 8.075, 20.344], [5.59, 0.306, 23.562], [2.091, 1.564, 21.981], [0.457, 4.065, 18.275], [9.088, 9.346, 22.155], [2.091, 0.306, 23.559], [0.216, 9.596, 16.541], [2.11, 1.494, 19.695], [3.979, 9.307, 18.651], [5.679, 10.116, 19.655], [0.781, 1.12, 16.216], [6.653, 8.384, 12.94], [7.052, 1.834, 13.341], [10.181, 5.517, 13.913], [9.094, 1.003, 16.061], [2.139, 6.646, 16.567], [0.51, 0.966, 18.369], [0.361, 3.185, 16.073], [9.656, 4.474, 15.376], [2.205, 5.389, 18.353], [6.648, 0.406, 11.974], [5.568, 2.882, 12.684], [1.938, 3.349, 13.201], [7.685, 2.305, 16.669], [2.74, 0.611, 16.329], [4.068, 4.945, 13.821], [4.576, 7.943, 14.352], [3.769, 3.645, 12.368], [6.256, 1.463, 15.464], [3.068, 1.324, 12.339], [4.437, 1.331, 16.584], [8.612, 2.331, 12.267], [3.52, 5.032, 16.408], [4.019, 5.494, 20.017], [5.524, 8.213, 16.061]]}, "structure_after_r2SCAN": {"cell_angstrom": [10.5, 10.5, 29.0], "elements": "Si O Si Si Si O O Si O O Si O O O O O Si O Si O O O O Si O Si Si O O O O Si O O O Si Si Si O O O Si Si Si Si O Si O O O O O O Si O O Si O O O O O O O O O Si O O Si O O Hf Hf O O O O Hf O Hf O O O O O O O Hf O O O O Hf Hf O O O Hf Hf O O Hf Hf O O O Hf O O O O O O O Hf Hf O Hf O O O O O O O O Hf O Hf O Hf Hf O O Hf O Hf O Hf O Hf Hf O Zr O Zr O O Zr O O Nb O O O O Zr O O O Zr O O Nb O O O Zr", "tags": "0001010000011000011101010110001101000011101101101010110000110100111010112122212111221112112122221221222122112211222122111122111212112112212211111111111111111111111111111", "positions_angstrom": [[4.517, 4.554, 6.002], [3.075, 4.313, 6.696], [4.161, 9.939, 6.019], [7.706, 9.589, 12.359], [8.043, 7.101, 6.085], [4.248, 0.525, 10.059], [4.951, 3.144, 5.346], [3.866, 0.668, 8.5], [1.1, 3.578, 8.362], [8.564, 9.489, 8.451], [5.426, 1.963, 6.363], [9.662, 0.581, 10.248], [2.052, 7.096, 14.636], [9.339, 2.092, 8.09], [1.422, 2.11, 6.255], [8.844, 5.83, 5.488], [1.598, 0.598, 6.836], [8.521, 8.962, 11.112], [3.61, 10.44, 11.436], [8.618, 4.692, 16.674], [9.036, 8.365, 6.147], [2.819, 7.261, 10.065], [6.899, 2.22, 6.928], [7.155, 5.363, 16.49], [2.257, 0.732, 8.314], [4.161, 6.348, 10.458], [9.423, 9.522, 9.888], [7.51, 6.721, 7.582], [4.508, 1.939, 7.717], [8.569, 0.456, 6.194], [1.238, 0.87, 14.148], [1.803, 1.774, 12.95], [5.689, 4.797, 7.109], [9.002, 3.226, 14.751], [2.621, 10.382, 5.8], [6.006, 6.187, 7.881], [9.541, 4.578, 6.204], [8.461, 1.982, 6.709], [2.257, 9.616, 11.147], [5.416, 6.233, 9.398], [0.295, 8.586, 9.866], [9.264, 9.726, 6.983], [1.621, 8.17, 10.761], [4.833, 4.324, 15.097], [1.624, 3.633, 6.809], [4.407, 2.767, 15.22], [9.902, 1.923, 11.12], [5.227, 0.574, 5.548], [4.808, 7.002, 11.793], [0.638, 4.596, 5.945], [10.158, 8.083, 14.213], [5.017, 7.252, 7.161], [8.541, 10.239, 13.62], [5.204, 8.133, 12.852], [9.304, 4.631, 7.838], [4.519, 5.859, 5.011], [5.155, 7.275, 5.534], [0.322, 10.137, 7.028], [4.48, 0.985, 18.475], [4.542, 9.51, 12.328], [6.736, 7.377, 5.15], [6.252, 5.413, 17.862], [4.384, 8.617, 5.113], [4.37, 9.854, 7.659], [7.308, 6.766, 15.78], [9.823, 3.324, 10.284], [0.767, 7.078, 13.651], [8.979, 3.137, 5.687], [2.103, 7.812, 18.074], [10.008, 3.449, 8.722], [1.153, 7.373, 12.104], [3.728, 4.83, 10.815], [4.478, 3.034, 22.361], [2.624, 6.773, 19.764], [9.721, 1.623, 21.875], [4.48, 1.661, 23.835], [2.731, 4.151, 22.058], [7.932, 1.103, 18.263], [0.979, 3.037, 22.356], [7.951, 2.649, 20.276], [6.279, 1.674, 19.626], [0.901, 1.732, 11.636], [6.226, 1.623, 21.875], [4.476, 6.921, 23.806], [4.284, 7.966, 16.971], [0.972, 8.074, 20.262], [5.942, 2.784, 17.718], [2.733, 9.408, 22.047], [6.404, 6.651, 19.689], [8.02, 9.241, 16.428], [7.978, 4.482, 23.879], [9.705, 10.287, 19.488], [4.475, 4.479, 23.881], [0.982, 8.291, 22.327], [6.226, 5.629, 23.444], [9.727, 4.148, 22.064], [0.771, 5.522, 19.644], [4.484, 9.717, 23.865], [9.731, 0.367, 23.452], [0.859, 9.407, 18.539], [6.226, 4.149, 22.069], [0.98, 4.482, 23.874], [7.981, 8.288, 22.331], [4.506, 4.297, 18.406], [0.978, 6.921, 23.799], [6.224, 6.876, 21.853], [2.829, 3.009, 18.113], [9.661, 6.767, 19.777], [6.236, 9.406, 22.05], [2.731, 6.881, 21.848], [6.427, 8.068, 18.182], [4.535, 2.831, 20.143], [7.976, 1.663, 23.836], [0.983, 9.719, 23.865], [0.98, 1.662, 23.826], [8.018, 9.438, 18.534], [4.482, 8.289, 22.328], [7.976, 6.922, 23.807], [9.696, 1.781, 19.646], [4.392, 8.063, 20.105], [9.798, 3.086, 18.122], [9.668, 8.082, 18.254], [9.722, 6.878, 21.849], [7.985, 9.718, 23.87], [5.639, 10.149, 16.734], [0.688, 5.577, 16.714], [2.738, 10.043, 19.368], [2.73, 5.629, 23.437], [8.079, 5.624, 19.732], [7.976, 3.035, 22.362], [1.021, 2.754, 20.175], [9.537, 9.628, 15.27], [9.728, 5.629, 23.44], [6.428, 4.358, 15.429], [7.966, 8.142, 20.236], [6.233, 0.367, 23.454], [2.734, 1.625, 21.873], [1.075, 4.117, 18.178], [9.731, 9.406, 22.048], [2.734, 0.367, 23.451], [0.745, 9.663, 16.48], [2.734, 1.562, 19.596], [4.592, 9.38, 18.557], [6.272, 10.19, 19.559], [1.327, 1.171, 16.163], [6.82, 8.358, 12.935], [7.287, 1.82, 13.302], [10.615, 5.55, 13.818], [9.616, 1.075, 16.032], [2.722, 6.728, 16.441], [1.088, 1.042, 18.304], [0.962, 3.218, 16.02], [10.224, 4.509, 15.314], [2.8, 5.449, 18.245], [6.793, 0.373, 12.022], [5.828, 2.881, 12.599], [2.214, 3.285, 13.29], [8.254, 2.401, 16.622], [3.28, 0.69, 16.208], [4.421, 4.965, 13.703], [4.846, 7.896, 14.4], [4.002, 3.613, 12.342], [6.77, 1.555, 15.406], [3.288, 1.277, 12.337], [4.985, 1.415, 16.503], [8.895, 2.218, 12.302], [4.089, 5.113, 16.302], [4.632, 5.568, 19.906], [6.069, 8.281, 15.954]]}, "run_times": ["melt and quench of 2 cells with the learned potential PET-MAD, 64 runs (169 atoms): 2,537 to 5,374 s each on 4 vCPUs (AMD EPYC, Intel Xeon).", "r²SCAN relaxation, 128 runs (169 atoms): 93 to 1,081 s each on 16 vCPUs (AMD EPYC, Intel Xeon).", "HSE06 single point, 4 runs (169 atoms): 486 to 819 s each on 16 vCPUs (AMD EPYC, Intel Xeon)."]}